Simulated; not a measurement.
{"film": "amorphous In–Ga oxide (In:Ga = 1:5)", "defect": "an oxygen vacancy", "method": "Plane-wave PAW DFT in VASP 6.6.1, with the potentials In_d, Ga_d_GW, Zn, O and H, at 450 eV, in a periodic amorphous cell of about 72 metal atoms, made self-consistent at the one k-point (¼, ¼, ¼). Each run begins with a rough one in PBEsol, which in a charged cell gives a BRMIX warning, as it starts from neutral atoms. Every run is a single point at a structure that r²SCAN relaxed in our DFT code, in a cell that a learned potential had quenched. A defect's structure is a minimum from a search about one site. It needn't be the lowest there, nor its charge the stable one. The cell has one defect for about 100 O, and a uniform background cancels any charge. Its O are matched to the perfect film's by the least movement, which also names any vacant site, and a distance from the defect is from the nearest of that site and its H. The O K edge is the absorption of X-rays by one O's 1s electron, in the dipole approximation, as the mean of three polarisations. The cell is made self-consistent, without spin, with a whole 1s electron or half of one taken from that O and from the cell, in the meta-GGA r²SCAN or LAK. With that density held, the empty levels are found at four special k-points. A line's energy is its level, plus the cost in total energy of the whole hole in the same functional, plus one constant for each method, which puts crystalline ZnO's highest peak at 537.6 eV, the median of seven published spectra, which span 1.1 eV. Lines are Gaussians, 1 eV wide at half height, and there are no vibrations or excitations of a second electron. Everything is for 528 to 548 eV. The edge is where the cross-section first reaches 0.25 Mb, the mean energy is weighted by it, and a peak is a maximum that stands out by 3% of the highest. An initial-state shift is the depth of r²SCAN's 1s level with no hole, less the mean in the perfect cell. For that, the levels of the half of the atoms that lie furthest from the defect are aligned with the perfect cell's. The O is the hydroxyl's, or at a vacancy the one within 4 Å whose level the vacancy changes most, up or down. It's compared with the O at the same site of the perfect film. A film's spectrum would be the mean over all its O. In, Ga and Zn count as bonded to O within 2.65, 2.35 and 2.5 Å, and to H within 2.45, 2.2 and 2.25, and H to O within 1.3.", "film's_making": "The film is modelled by 8 cubic, periodic and stoichiometric cells of 180 atoms, with no surface and no hydrogen of their own. A learned potential cooled each from a melt, at 10 K/ps from 1,900 to 700 K, at no pressure. r²SCAN relaxed the cells to zero pressure, though a cube keeps a shear stress of about 1 GPa, and aged them: it put a vacancy (neutral, and +2) or a proton at each O, or a hydride beside each metal atom, relaxed, undid that and relaxed again, and kept any form that was over 0.04 eV lower with no O–O or metal–metal bond. A wider search can still find lower ones. A sputtered or ALD film isn't made so, and its structure may differ.", "known_errors": "At three sites in r²SCAN with a whole hole, a 3×3×3 mesh in place of the four k-points changed the cross-section by 1% on average, and moved the edge and peaks by at most 0.1 eV, though a faint peak can come or go. No larger cell was tried, and no second code has repeated a spectrum.", "lab_check": "Six measured peaks of crystalline β-Ga₂O₃, In₂O₃ and Mg(OH)₂ were compared with our nearest ones. On the scale that we had fixed beforehand, from the highest peaks of ZnO and MgO, r²SCAN's with a whole hole were 1.0 eV off on average, or 30% of the peaks' spacing, which misses our bar of 15%. That matched different peaks of MgO, so after seeing the spectra we set the scale here on ZnO alone. On it the miss is 0.5 eV (15%) with a whole hole in either functional, which is no fresh test. Half a hole does as well on the oxides, but gives no separate first peak in the hydroxide. The heights weren't checked, and we found no measured spectrum of a film like these or of a defect.", "series": "O K edges: oxygen vacancies in amorphous In–Ga oxide (In:Ga = 1:5)", "cell": {"name": "cell 1, site 151", "atoms_with_no_defect": "In12 Ga60 O108", "side_Å": 12.97, "film's_density_g/cm³": 5.5}, "charge": "0", "metals_about_the_vacant_site_in_the_perfect_film": "Ga3", "atoms_within_4_Å_of_the_defect_or_described_below,_by_their_numbers_in_this_cell,_xyz_in_Å": "the vacant site: 0.00 0.00 0.00; Ga 55: 0.74 1.28 -0.12; Ga 58: -1.16 -0.10 -1.16; O 168: 0.78 -1.94 0.78; Ga 71: -0.95 -1.53 1.35; O 176: -0.01 2.03 1.51; O 79: -1.91 -1.74 -0.21; O 76: -2.48 1.17 -0.29; O 154: -0.39 -1.48 -2.36; O 165: 2.51 1.31 -0.72; O 170: 0.02 2.77 -1.27; O 98: -1.89 -0.26 2.38; In 3: 1.23 -2.56 -1.19; O 118: -1.27 1.11 -2.80; Ga 46: -1.16 1.46 2.86; Ga 56: -1.80 2.80 -0.82; O 92: 2.23 -1.37 -2.53; Ga 57: 2.43 -2.54 1.49; Ga 51: 0.15 2.31 -3.08; Ga 49: 0.82 -0.76 -3.75", "O": "atom 168", "is": "the most changed O within 4 Å", "neighbours_(and_how_many_O_each_metal_has)": "Ga at 1.87 Å (4 O), Ga at 1.89 Å (4 O), In at 2.11 Å (5 O)", "from_the_defect_Å": 2.23, "in_the_perfect_film": "Ga at 1.86 Å (4 O), Ga at 1.92 Å (5 O), In at 2.05 Å (5 O)", "moved_from_there_Å": 0.47, "initial-state_shift_in_r²SCAN_eV": 0.66, "of_which_the_change_from_the_perfect_film_eV": 0.64, "absorption_in_the_perfect_film": {"cross-section_in_Mb_at_every_0.5_eV_from_528_eV": {"r²SCAN, whole hole": "0.00 0.00 0.00 0.00 0.00 0.00 0.02 0.08 0.24 0.55 0.80 0.85 0.82 0.63 0.56 0.69 0.83 0.80 0.79 0.86 0.83 0.73 0.66 0.64 0.67 0.64 0.55 0.48 0.43 0.41 0.43 0.45 0.45 0.43 0.41 0.39 0.36 0.35 0.39 0.44 0.44", "r²SCAN, half a hole": "0.00 0.00 0.00 0.00 0.00 0.01 0.03 0.09 0.23 0.51 0.76 0.80 0.72 0.63 0.63 0.73 0.77 0.75 0.83 0.97 1.06 0.97 0.85 0.83 0.82 0.75 0.69 0.63 0.56 0.54 0.56 0.57 0.56 0.53 0.49 0.44 0.40 0.43 0.49 0.52 0.51", "LAK, whole hole": "0.00 0.00 0.00 0.00 0.00 0.00 0.02 0.09 0.29 0.63 0.80 0.80 0.72 0.56 0.56 0.71 0.83 0.78 0.76 0.82 0.79 0.67 0.62 0.60 0.62 0.62 0.54 0.47 0.42 0.40 0.43 0.46 0.45 0.43 0.40 0.38 0.35 0.34 0.38 0.43 0.42"}, "peaks_in_eV_(and_Mb)": {"r²SCAN, whole hole": "533.6 (0.86), 536.1 (0.84), 537.6 (0.86), 540.1 (0.67), 543.7 (0.45)", "r²SCAN, half a hole": "533.3 (0.80), 538.0 (1.06)", "LAK, whole hole": "533.1 (0.81), 536.0 (0.83), 537.6 (0.83), 543.6 (0.46)"}, "edge_eV": {"r²SCAN, whole hole": 532.03, "r²SCAN, half a hole": 532.04, "LAK, whole hole": 531.94}, "mean_energy_eV": {"r²SCAN, whole hole": 538.95, "r²SCAN, half a hole": 539.32, "LAK, whole hole": 538.91}}, "absorption_with_the_defect": {"cross-section_in_Mb_at_every_0.5_eV_from_528_eV": {"r²SCAN, whole hole": "0.00 0.00 0.00 0.00 0.00 0.00 0.00 0.02 0.17 0.62 0.95 0.81 0.76 0.81 0.70 0.74 0.95 1.05 0.94 0.75 0.67 0.66 0.62 0.56 0.46 0.38 0.30 0.30 0.40 0.49 0.52 0.49 0.42 0.38 0.40 0.44 0.42 0.38 0.38 0.43 0.47", "r²SCAN, half a hole": "0.00 0.00 0.00 0.00 0.00 0.00 0.01 0.05 0.19 0.53 0.86 0.82 0.71 0.72 0.70 0.82 1.06 1.18 1.11 0.92 0.87 0.89 0.83 0.71 0.61 0.46 0.36 0.42 0.53 0.61 0.61 0.56 0.49 0.49 0.51 0.49 0.45 0.44 0.47 0.50 0.51", "LAK, whole hole": "0.00 0.00 0.00 0.00 0.00 0.00 0.00 0.03 0.23 0.71 0.94 0.77 0.73 0.74 0.68 0.79 0.97 1.00 0.88 0.71 0.65 0.62 0.56 0.50 0.41 0.36 0.29 0.29 0.40 0.49 0.52 0.48 0.42 0.38 0.40 0.43 0.42 0.37 0.37 0.42 0.46"}, "peaks_in_eV_(and_Mb)": {"r²SCAN, whole hole": "533.0 (0.95), 534.4 (0.81), 536.4 (1.05), 543.0 (0.52), 545.5 (0.44)", "r²SCAN, half a hole": "533.2 (0.89), 536.5 (1.18), 542.8 (0.62)", "LAK, whole hole": "532.9 (0.95), 536.3 (1.01), 543.0 (0.52), 545.6 (0.43)"}, "edge_eV": {"r²SCAN, whole hole": 532.11, "r²SCAN, half a hole": 532.11, "LAK, whole hole": 532.03}, "mean_energy_eV": {"r²SCAN, whole hole": 538.8, "r²SCAN, half a hole": 539.1, "LAK, whole hole": 538.75}}, "change_from_the_perfect_film_eV": {"edge": {"r²SCAN, whole hole": 0.09, "r²SCAN, half a hole": 0.07, "LAK, whole hole": 0.1}, "mean energy": {"r²SCAN, whole hole": -0.15, "r²SCAN, half a hole": -0.23, "LAK, whole hole": -0.16}}, "run_times": ["r²SCAN ground state, with core levels and field gradients, in VASP, 2 runs (179 to 180 atoms): 478 to 590 s each on 16 vCPUs (AMD EPYC, Intel Xeon).", "r²SCAN single point with a core hole, and its absorption at that density, in VASP, 2 runs (179 to 180 atoms): 2,186 to 2,444 s each on 16 vCPUs (AMD EPYC, Intel Xeon).", "r²SCAN single point with half a core hole, and its absorption at that density, in VASP, 2 runs (179 to 180 atoms): 2,110 to 2,564 s each on 16 vCPUs (AMD EPYC).", "LAK single point with a core hole, and its absorption at that density, in VASP, 2 runs (179 to 180 atoms): 2,615 to 3,121 s each on 16 vCPUs (AMD EPYC).", "LAK ground state, with core levels and field gradients, in VASP, 2 runs (179 to 180 atoms): 637 to 836 s each on 16 vCPUs (AMD EPYC)."]}